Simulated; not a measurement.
{"material": "amorphous Al₀.₇La₀.₃O₁.₅ on GaN", "family": "amorphous insulators on GaN and silicon carbide", "design": {"channel": "GaN", "host": "Al", "guest": "La", "share": 0.3, "nitrogen": 0}, "what": "one periodic stack of amorphous Al₀.₇La₀.₃O₁.₅ and GaN(0001), with two interfaces", "formula": "Al32Ga120La14H18N120O78", "method": "Quenched from the melt with the learned potential PET-MAD, and partly relaxed in r²SCAN with the channel's inner planes held. The barriers use this stack's line-up, HSE06 edges for the channel, and dielectric-dependent PBE0 edges for the vibrating glass. The channel is two mirrored halves, whose backs are capped with hydrogen and face each other across a gap.", "check_against_measurements": {"summary": "Barriers for holes were compared with 18 photoemission values from three groups, mostly of simple oxides on GaN. A change of insulator within one group's values was 0.63 eV off, against 1.03 eV for predicting no change, but among the metal oxides alone it was hardly better than predicting no change. Barriers for electrons failed the same check (1.6 eV off, no better than no change), and oxynitrides, the interface's own dipole and the other properties are unchecked.", "properties": {"barrier for holes": {"bar": "missed, with an error in a change of 0.63 eV, where 0.5 was allowed and predicting no change gives 1.03", "least_change_taken_as_resolved": "0.65 eV"}}, "failed": {"barrier for electrons": "an error in a change of 1.63 eV, against a bar of 0.50 and 1.60 for predicting no change"}}, "known_limit": "Against 12 measured cases on GaN and SiC, ten of this method's conduction edges were within about 0.8 eV, as often high as low. MgO's was about 3 eV too low, and that of an oxide of Al and Ti 1.5 eV too high. So a change in the barrier for electrons between insulators was no better than predicting none.", "caveats": ["By our own rule, a cell is partly crystallised if its cations' strongest Bragg peak is over half a perfect crystal's. Glassy ones have 0.15 to 0.4 of it, and some lie between.", "The hybrid's gaps of these glasses can miss those of real films by about 2 eV either way. Silica's is 9.9 eV against a measured 8.9 (Afanas'ev and Stesmans, 2000), and MgO's barriers on GaN are 2.3 eV for holes and 0.1 for electrons, against a measured 1.2 and 2.8 (Supardan and colleagues, 2019)."], "against_photoemission": "This very pair wasn't compared. In the check's Al₂O₃ on GaN, the insulator's conduction edge over the channel's valence edge is 0.13 eV above the median of 3 series of measurements (whose values span 0.8 eV), and the barrier for holes is within 0.1 eV of the median of 2 series of measurements (whose values span 0.8 eV). This design may miss by another amount.", "quench_ps": 13.8, "partly_crystallised": false, "strongest_bragg_peak_of_the_cations": 0.169, "barriers_ev": {"electrons": 2.363, "holes": 0.968}, "r2scan_gap_at_one_k_point_ev": 2.155, "largest_force_left_ev_angstrom": 0.065, "structure_from_learned_potential": {"lattice_angstrom": [[9.567, 5.524, 0.0], [-9.567, 5.524, 0.0], [0.0, 0.0, 46.411]], "sites_fractional": [["Ga", 0.0014, 0.499, 0.6019], ["Ga", 0.1635, 0.8307, 0.6039], ["Ga", 0.9975, 0.0038, 0.6035], ["Ga", 0.1664, 0.33, 0.6073], ["Ga", 0.3307, 0.6639, 0.6025], ["Ga", 0.327, 0.1621, 0.6052], ["Ga", 0.4971, 0.5035, 0.6054], ["Ga", 0.6656, 0.8321, 0.6018], ["Ga", 0.5018, 0.0003, 0.6062], ["Ga", 0.6662, 0.3327, 0.603], ["Ga", 0.831, 0.67, 0.6047], ["Ga", 0.8299, 0.168, 0.604], ["N", 0.165, 0.666, 0.5892], ["N", 0.3336, 0.9983, 0.5917], ["N", 0.1656, 0.1655, 0.5901], ["N", 0.3293, 0.4964, 0.5906], ["N", 0.4978, 0.8337, 0.5907], ["N", 0.4971, 0.3327, 0.5928], ["N", 0.6649, 0.6647, 0.59], ["N", 0.8312, 0.0025, 0.5897], ["N", 0.6639, 0.1664, 0.5902], ["N", 0.833, 0.5013, 0.5907], ["N", 0.9982, 0.8356, 0.5913], ["N", 0.9998, 0.3311, 0.5914], ["Ga", 0.1667, 0.6669, 0.5477], ["Ga", 0.3339, 0.0001, 0.5491], ["Ga", 0.1668, 0.167, 0.5486], ["Ga", 0.3324, 0.4987, 0.5487], ["Ga", 0.4996, 0.8339, 0.5484], ["Ga", 0.499, 0.3332, 0.5492], ["Ga", 0.6664, 0.6658, 0.5482], ["Ga", 0.8336, 0.0007, 0.548], ["Ga", 0.6662, 0.1661, 0.5483], ["Ga", 0.8333, 0.5005, 0.5483], ["Ga", 0.9998, 0.8338, 0.5487], ["Ga", 0.0008, 0.3325, 0.5488], ["N", 0.0, 0.5, 0.5348], ["N", 0.1667, 0.8333, 0.5348], ["N", 0.0, 0.0, 0.5348], ["N", 0.1667, 0.3333, 0.5348], ["N", 0.3333, 0.6667, 0.5348], ["N", 0.3333, 0.1667, 0.5348], ["N", 0.5, 0.5, 0.5348], ["N", 0.6667, 0.8333, 0.5348], ["N", 0.5, 0.0, 0.5348], ["N", 0.6667, 0.3333, 0.5348], ["N", 0.8333, 0.6667, 0.5348], ["N", 0.8333, 0.1667, 0.5348], ["Ga", 0.0, 0.5, 0.4926], ["Ga", 0.1667, 0.8333, 0.4926], ["Ga", 0.0, 0.0, 0.4926], ["Ga", 0.1667, 0.3333, 0.4926], ["Ga", 0.3333, 0.6667, 0.4926], ["Ga", 0.3333, 0.1667, 0.4926], ["Ga", 0.5, 0.5, 0.4926], ["Ga", 0.6667, 0.8333, 0.4926], ["Ga", 0.5, 0.0, 0.4926], ["Ga", 0.6667, 0.3333, 0.4926], ["Ga", 0.8333, 0.6667, 0.4926], ["Ga", 0.8333, 0.1667, 0.4926], ["N", 0.1667, 0.6667, 0.4788], ["N", 0.3333, 1.0, 0.4788], ["N", 0.1667, 0.1667, 0.4788], ["N", 0.3333, 0.5, 0.4788], ["N", 0.5, 0.8333, 0.4788], ["N", 0.5, 0.3333, 0.4788], ["N", 0.6667, 0.6667, 0.4788], ["N", 0.8333, 1.0, 0.4788], ["N", 0.6667, 0.1667, 0.4788], ["N", 0.8333, 0.5, 0.4788], ["N", 0.0, 0.8333, 0.4788], ["N", 1.0, 0.3333, 0.4788], ["Ga", 0.1667, 0.6667, 0.4367], ["Ga", 0.3333, 1.0, 0.4367], ["Ga", 0.1667, 0.1667, 0.4367], ["Ga", 0.3333, 0.5, 0.4367], ["Ga", 0.5, 0.8333, 0.4367], ["Ga", 0.5, 0.3333, 0.4367], ["Ga", 0.6667, 0.6667, 0.4367], ["Ga", 0.8333, 1.0, 0.4367], ["Ga", 0.6667, 0.1667, 0.4367], ["Ga", 0.8333, 0.5, 0.4367], ["Ga", 0.0, 0.8333, 0.4367], ["Ga", 1.0, 0.3333, 0.4367], ["N", 0.0, 0.5, 0.4229], ["N", 0.1667, 0.8333, 0.4229], ["N", 0.0, 0.0, 0.4229], ["N", 0.1667, 0.3333, 0.4229], ["N", 0.3333, 0.6667, 0.4229], ["N", 0.3333, 0.1667, 0.4229], ["N", 0.5, 0.5, 0.4229], ["N", 0.6667, 0.8333, 0.4229], ["N", 0.5, 0.0, 0.4229], ["N", 0.6667, 0.3333, 0.4229], ["N", 0.8333, 0.6667, 0.4229], ["N", 0.8333, 0.1667, 0.4229], ["Ga", 0.0, 0.5, 0.3807], ["Ga", 0.1667, 0.8333, 0.3807], ["Ga", 0.0, 0.0, 0.3807], ["Ga", 0.1667, 0.3333, 0.3807], ["Ga", 0.3333, 0.6667, 0.3807], ["Ga", 0.3333, 0.1667, 0.3807], ["Ga", 0.5, 0.5, 0.3807], ["Ga", 0.6667, 0.8333, 0.3807], ["Ga", 0.5, 0.0, 0.3807], ["Ga", 0.6667, 0.3333, 0.3807], ["Ga", 0.8333, 0.6667, 0.3807], ["Ga", 0.8333, 0.1667, 0.3807], ["N", 0.1667, 0.6667, 0.3669], ["N", 0.3333, 1.0, 0.3669], ["N", 0.1667, 0.1667, 0.3669], ["N", 0.3333, 0.5, 0.3669], ["N", 0.5, 0.8333, 0.3669], ["N", 0.5, 0.3333, 0.3669], ["N", 0.6667, 0.6667, 0.3669], ["N", 0.8333, 1.0, 0.3669], ["N", 0.6667, 0.1667, 0.3669], ["N", 0.8333, 0.5, 0.3669], ["N", 0.0, 0.8333, 0.3669], ["N", 1.0, 0.3333, 0.3669], ["H", 0.3333, 1.0, 0.3449], ["H", 0.1667, 0.1667, 0.3449], ["H", 0.3333, 0.5, 0.3449], ["H", 0.5, 0.8333, 0.3449], ["H", 0.6667, 0.6667, 0.3449], ["H", 0.6667, 0.1667, 0.3449], ["H", 0.8333, 0.5, 0.3449], ["H", 0.0, 0.8333, 0.3449], ["H", 1.0, 0.3333, 0.3449], ["Ga", 0.0049, 0.5046, 0.0003], ["Ga", 0.1729, 0.8342, 0.0015], ["Ga", 0.0086, 0.0052, 0.9978], ["Ga", 0.1721, 0.3359, 0.9996], ["Ga", 0.3429, 0.6761, 0.9983], ["Ga", 0.335, 0.1631, 0.0024], ["Ga", 0.5031, 0.4997, 0.0022], ["Ga", 0.6715, 0.8309, 0.0], ["Ga", 0.5147, 0.9988, 0.9998], ["Ga", 0.6649, 0.3293, 0.0007], ["Ga", 0.8347, 0.6666, 0.0021], ["Ga", 0.8433, 0.1741, 0.9997], ["N", 0.1737, 0.6694, 0.0142], ["N", 0.3438, 0.9988, 0.0131], ["N", 0.1711, 0.1691, 0.0143], ["N", 0.3371, 0.5044, 0.0127], ["N", 0.5095, 0.8345, 0.015], ["N", 0.5002, 0.3309, 0.0149], ["N", 0.67, 0.6664, 0.0151], ["N", 0.8391, 0.0026, 0.0117], ["N", 0.6748, 0.1689, 0.0143], ["N", 0.8324, 0.4975, 0.0137], ["N", 0.0041, 0.8359, 0.0135], ["N", 0.0076, 0.339, 0.0138], ["Ga", 0.1681, 0.6668, 0.056], ["Ga", 0.3353, 0.9995, 0.056], ["Ga", 0.1665, 0.167, 0.0561], ["Ga", 0.3332, 0.501, 0.0555], ["Ga", 0.5009, 0.8331, 0.0562], ["Ga", 0.5004, 0.3331, 0.0567], ["Ga", 0.6671, 0.6672, 0.0567], ["Ga", 0.8341, 0.0004, 0.0551], ["Ga", 0.6678, 0.1667, 0.0561], ["Ga", 0.8332, 0.4993, 0.056], ["Ga", 0.0006, 0.8344, 0.0559], ["Ga", 0.001, 0.3341, 0.0559], ["N", 0.0, 0.5, 0.0698], ["N", 0.1667, 0.8333, 0.0698], ["N", 0.0, 0.0, 0.0698], ["N", 0.1667, 0.3333, 0.0698], ["N", 0.3333, 0.6667, 0.0698], ["N", 0.3333, 0.1667, 0.0698], ["N", 0.5, 0.5, 0.0698], ["N", 0.6667, 0.8333, 0.0698], ["N", 0.5, 0.0, 0.0698], ["N", 0.6667, 0.3333, 0.0698], ["N", 0.8333, 0.6667, 0.0698], ["N", 0.8333, 0.1667, 0.0698], ["Ga", 0.0, 0.5, 0.1119], ["Ga", 0.1667, 0.8333, 0.1119], ["Ga", 0.0, 0.0, 0.1119], ["Ga", 0.1667, 0.3333, 0.1119], ["Ga", 0.3333, 0.6667, 0.1119], ["Ga", 0.3333, 0.1667, 0.1119], ["Ga", 0.5, 0.5, 0.1119], ["Ga", 0.6667, 0.8333, 0.1119], ["Ga", 0.5, 0.0, 0.1119], ["Ga", 0.6667, 0.3333, 0.1119], ["Ga", 0.8333, 0.6667, 0.1119], ["Ga", 0.8333, 0.1667, 0.1119], ["N", 0.1667, 0.6667, 0.1257], ["N", 0.3333, 1.0, 0.1257], ["N", 0.1667, 0.1667, 0.1257], ["N", 0.3333, 0.5, 0.1257], ["N", 0.5, 0.8333, 0.1257], ["N", 0.5, 0.3333, 0.1257], ["N", 0.6667, 0.6667, 0.1257], ["N", 0.8333, 1.0, 0.1257], ["N", 0.6667, 0.1667, 0.1257], ["N", 0.8333, 0.5, 0.1257], ["N", 0.0, 0.8333, 0.1257], ["N", 1.0, 0.3333, 0.1257], ["Ga", 0.1667, 0.6667, 0.1679], ["Ga", 0.3333, 1.0, 0.1679], ["Ga", 0.1667, 0.1667, 0.1679], ["Ga", 0.3333, 0.5, 0.1679], ["Ga", 0.5, 0.8333, 0.1679], ["Ga", 0.5, 0.3333, 0.1679], ["Ga", 0.6667, 0.6667, 0.1679], ["Ga", 0.8333, 1.0, 0.1679], ["Ga", 0.6667, 0.1667, 0.1679], ["Ga", 0.8333, 0.5, 0.1679], ["Ga", 0.0, 0.8333, 0.1679], ["Ga", 1.0, 0.3333, 0.1679], ["N", 0.0, 0.5, 0.1817], ["N", 0.1667, 0.8333, 0.1817], ["N", 0.0, 0.0, 0.1817], ["N", 0.1667, 0.3333, 0.1817], ["N", 0.3333, 0.6667, 0.1817], ["N", 0.3333, 0.1667, 0.1817], ["N", 0.5, 0.5, 0.1817], ["N", 0.6667, 0.8333, 0.1817], ["N", 0.5, 0.0, 0.1817], ["N", 0.6667, 0.3333, 0.1817], ["N", 0.8333, 0.6667, 0.1817], ["N", 0.8333, 0.1667, 0.1817], ["Ga", 0.0, 0.5, 0.2238], ["Ga", 0.1667, 0.8333, 0.2238], ["Ga", 0.0, 0.0, 0.2238], ["Ga", 0.1667, 0.3333, 0.2238], ["Ga", 0.3333, 0.6667, 0.2238], ["Ga", 0.3333, 0.1667, 0.2238], ["Ga", 0.5, 0.5, 0.2238], ["Ga", 0.6667, 0.8333, 0.2238], ["Ga", 0.5, 0.0, 0.2238], ["Ga", 0.6667, 0.3333, 0.2238], ["Ga", 0.8333, 0.6667, 0.2238], ["Ga", 0.8333, 0.1667, 0.2238], ["N", 0.1667, 0.6667, 0.2376], ["N", 0.3333, 1.0, 0.2376], ["N", 0.1667, 0.1667, 0.2376], ["N", 0.3333, 0.5, 0.2376], ["N", 0.5, 0.8333, 0.2376], ["N", 0.5, 0.3333, 0.2376], ["N", 0.6667, 0.6667, 0.2376], ["N", 0.8333, 1.0, 0.2376], ["N", 0.6667, 0.1667, 0.2376], ["N", 0.8333, 0.5, 0.2376], ["N", 0.0, 0.8333, 0.2376], ["N", 1.0, 0.3333, 0.2376], ["H", 0.3333, 1.0, 0.2596], ["H", 0.1667, 0.1667, 0.2596], ["H", 0.3333, 0.5, 0.2596], ["H", 0.5, 0.8333, 0.2596], ["H", 0.6667, 0.6667, 0.2596], ["H", 0.6667, 0.1667, 0.2596], ["H", 0.8333, 0.5, 0.2596], ["H", 0.0, 0.8333, 0.2596], ["H", 1.0, 0.3333, 0.2596], ["Al", 0.8465, 0.5074, 0.6538], ["La", 0.5311, 0.6748, 0.8702], ["O", 0.0136, 0.3868, 0.8319], ["O", 0.3018, 0.2284, 0.8033], ["Al", 0.4668, 0.3664, 0.8872], ["Al", 0.0196, 0.214, 0.7687], ["O", 0.1659, 0.1381, 0.8552], ["O", 0.8595, 0.2263, 0.9598], ["O", 0.6831, 0.8423, 0.6411], ["O", 0.4985, 0.5264, 0.6447], ["Al", 0.2619, 0.9945, 0.9399], ["O", 0.2779, 0.7405, 0.7544], ["O", 0.1571, 0.8391, 0.9605], ["O", 0.5977, 0.5914, 0.7037], ["O", 0.5211, 0.0234, 0.6462], ["O", 0.3779, 0.7325, 0.961], ["La", 0.3168, 0.9707, 0.676], ["O", 0.7168, 0.9792, 0.9153], ["O", 0.364, 0.4426, 0.8746], ["La", 0.8746, 0.7733, 0.6953], ["O", 0.9337, 0.1231, 0.7377], ["O", 0.7096, 0.698, 0.9095], ["O", 0.7983, 0.1447, 0.6444], ["O", 0.0347, 0.4778, 0.7315], ["Al", 0.6878, 0.1745, 0.9458], ["La", 0.4997, 0.7033, 0.6734], ["O", 0.3133, 0.6589, 0.6422], ["Al", 0.87, 0.4031, 0.7123], ["Al", 0.4882, 0.3229, 0.9446], ["Al", 0.7349, 0.0978, 0.8877], ["Al", 0.934, 0.4267, 0.7652], ["O", 0.3466, 0.2925, 0.92], ["O", 0.0084, 0.6795, 0.9127], ["Al", 0.1561, 0.9988, 0.8752], ["O", 0.0532, 0.4296, 0.9106], ["Al", 0.9963, 0.6838, 0.9493], ["O", 0.5932, 0.8169, 0.8275], ["Al", 0.7851, 0.073, 0.7186], ["O", 0.6197, 0.2789, 0.9615], ["O", 0.1633, 0.0243, 0.9134], ["O", 0.1611, 0.8029, 0.6431], ["O", 0.6238, 0.0016, 0.738], ["O", 0.8192, 0.6818, 0.8187], ["La", 0.2354, 0.6666, 0.9172], ["Al", 0.6677, 0.1786, 0.6641], ["O", 0.3964, 0.9918, 0.9215], ["O", 0.6031, 0.4184, 0.9161], ["O", 0.4185, 0.0524, 0.7771], ["O", 0.0873, 0.9916, 0.6894], ["Al", 0.7136, 0.5127, 0.8337], ["O", 0.276, 0.938, 0.8676], ["O", 0.8393, 0.4756, 0.8477], ["O", 0.9803, 0.0254, 0.6435], ["O", 0.4479, 0.3818, 0.7464], ["O", 0.0039, 0.5141, 0.6431], ["Al", 0.1644, 0.654, 0.6566], ["Al", 0.4817, 0.5507, 0.7346], ["O", 0.9037, 0.2748, 0.7812], ["Al", 0.8161, 0.0008, 0.6554], ["O", 0.5654, 0.0166, 0.8702], ["O", 0.9848, 0.8642, 0.8679], ["O", 0.5319, 0.4865, 0.9632], ["Al", 0.9843, 0.7967, 0.8336], ["Al", 0.0149, 0.303, 0.9374], ["La", 0.4769, 0.1812, 0.8195], ["O", 0.9607, 0.5564, 0.7889], ["O", 0.8349, 0.6711, 0.9606], ["Al", 0.5766, 0.9607, 0.8346], ["O", 0.7727, 0.9518, 0.6916], ["Al", 0.1518, 0.1521, 0.662], ["O", 0.1882, 0.3624, 0.767], ["Al", 0.2938, 0.289, 0.7682], ["Al", 0.1324, 0.1106, 0.8177], ["O", 0.701, 0.3404, 0.644], ["Al", 0.1765, 0.1851, 0.9369], ["La", 0.8156, 0.4729, 0.8969], ["O", 0.0924, 0.9368, 0.8104], ["O", 0.0394, 0.1844, 0.9145], ["La", 0.1252, 0.3339, 0.8702], ["O", 0.2623, 0.2445, 0.6943], ["O", 0.5859, 0.006, 0.9621], ["O", 0.0134, 0.5446, 0.962], ["O", 0.8514, 0.5203, 0.6908], ["O", 0.1685, 0.3036, 0.6453], ["O", 0.0376, 0.0297, 0.9589], ["O", 0.5384, 0.1866, 0.6882], ["Al", 0.9865, 0.5268, 0.8253], ["O", 0.0893, 0.7089, 0.8347], ["O", 0.7245, 0.2252, 0.9094], ["La", 0.5049, 0.8288, 0.7745], ["O", 0.6861, 0.1143, 0.8155], ["O", 0.2096, 0.6982, 0.6927], ["O", 0.2815, 0.6689, 0.8671], ["O", 0.1679, 0.1173, 0.7548], ["O", 0.298, 0.1407, 0.645], ["O", 0.7793, 0.3929, 0.745], ["La", 0.181, 0.8865, 0.766], ["Al", 0.2173, 0.6171, 0.7258], ["O", 0.9358, 0.7572, 0.74], ["O", 0.3603, 0.5899, 0.7187], ["La", 0.5524, 0.1696, 0.7401], ["O", 0.3012, 0.0265, 0.7233], ["O", 0.9976, 0.1413, 0.8061], ["O", 0.6604, 0.7876, 0.9602], ["O", 0.789, 0.2262, 0.6986], ["O", 0.4697, 0.7445, 0.9109], ["O", 0.6124, 0.494, 0.863], ["La", 0.8933, 0.9192, 0.9152], ["Al", 0.8788, 0.2062, 0.8204], ["O", 0.8305, 0.6506, 0.6443], ["Al", 0.6655, 0.635, 0.9443], ["Al", 0.4385, 0.0509, 0.8863], ["Al", 0.2654, 0.7927, 0.8471], ["O", 0.8597, 0.1479, 0.8603], ["O", 0.1576, 0.3207, 0.9597], ["La", 0.7541, 0.5956, 0.7697], ["La", 0.4866, 0.367, 0.6773], ["Al", 0.1895, 0.102, 0.7183], ["O", 0.58, 0.6717, 0.7616], ["Al", 0.5562, 0.8501, 0.9408], ["O", 0.6319, 0.4053, 0.8038], ["O", 0.4, 0.8923, 0.8221], ["O", 0.4633, 0.2104, 0.8734], ["O", 0.3304, 0.1542, 0.9617]]}, "structure_after_r2scan": {"lattice_angstrom": [[9.567, 5.524, 0.0], [-9.567, 5.524, 0.0], [0.0, 0.0, 46.411]], "sites_fractional": [["Ga", 0.0007, 0.4984, 0.6021], ["Ga", 0.163, 0.8301, 0.6039], ["Ga", 0.9963, 0.0029, 0.6038], ["Ga", 0.1658, 0.3292, 0.6073], ["Ga", 0.3299, 0.6633, 0.6028], ["Ga", 0.3259, 0.161, 0.6052], ["Ga", 0.4967, 0.5033, 0.6057], ["Ga", 0.6648, 0.8314, 0.6022], ["Ga", 0.5013, 0.9998, 0.6062], ["Ga", 0.6657, 0.3317, 0.603], ["Ga", 0.8305, 0.669, 0.6048], ["Ga", 0.8292, 0.1672, 0.6044], ["N", 0.1644, 0.6652, 0.5892], ["N", 0.3332, 0.9976, 0.5916], ["N", 0.1644, 0.1644, 0.59], ["N", 0.329, 0.4962, 0.5906], ["N", 0.4972, 0.8329, 0.5908], ["N", 0.4966, 0.3322, 0.5927], ["N", 0.6646, 0.6646, 0.59], ["N", 0.8303, 0.0018, 0.5898], ["N", 0.6637, 0.1657, 0.5902], ["N", 0.8324, 0.5005, 0.5905], ["N", 0.9977, 0.8352, 0.5913], ["N", 0.9989, 0.3305, 0.5914], ["Ga", 0.1667, 0.6668, 0.5478], ["Ga", 0.3339, 0.0, 0.5493], ["Ga", 0.1665, 0.1668, 0.5487], ["Ga", 0.3323, 0.4986, 0.5489], ["Ga", 0.4995, 0.8339, 0.5487], ["Ga", 0.4989, 0.3333, 0.5494], ["Ga", 0.6663, 0.6659, 0.5484], ["Ga", 0.8334, 0.0007, 0.5482], ["Ga", 0.6662, 0.166, 0.5484], ["Ga", 0.8333, 0.5005, 0.5484], ["Ga", 0.9997, 0.8339, 0.5489], ["Ga", 0.0006, 0.3323, 0.549], ["N", 0.0, 0.5, 0.5348], ["N", 0.1667, 0.8333, 0.5348], ["N", 0.0, 0.0, 0.5348], ["N", 0.1667, 0.3333, 0.5348], ["N", 0.3333, 0.6667, 0.5348], ["N", 0.3333, 0.1667, 0.5348], ["N", 0.5, 0.5, 0.5348], ["N", 0.6667, 0.8333, 0.5348], ["N", 0.5, 0.0, 0.5348], ["N", 0.6667, 0.3333, 0.5348], ["N", 0.8333, 0.6667, 0.5348], ["N", 0.8333, 0.1667, 0.5348], ["Ga", 0.0, 0.5, 0.4926], ["Ga", 0.1667, 0.8333, 0.4926], ["Ga", 0.0, 0.0, 0.4926], ["Ga", 0.1667, 0.3333, 0.4926], ["Ga", 0.3333, 0.6667, 0.4926], ["Ga", 0.3333, 0.1667, 0.4926], ["Ga", 0.5, 0.5, 0.4926], ["Ga", 0.6667, 0.8333, 0.4926], ["Ga", 0.5, 0.0, 0.4926], ["Ga", 0.6667, 0.3333, 0.4926], ["Ga", 0.8333, 0.6667, 0.4926], ["Ga", 0.8333, 0.1667, 0.4926], ["N", 0.1667, 0.6667, 0.4788], ["N", 0.3333, 1.0, 0.4788], ["N", 0.1667, 0.1667, 0.4788], ["N", 0.3333, 0.5, 0.4788], ["N", 0.5, 0.8333, 0.4788], ["N", 0.5, 0.3333, 0.4788], ["N", 0.6667, 0.6667, 0.4788], ["N", 0.8333, 1.0, 0.4788], ["N", 0.6667, 0.1667, 0.4788], ["N", 0.8333, 0.5, 0.4788], ["N", 0.0, 0.8333, 0.4788], ["N", 1.0, 0.3333, 0.4788], ["Ga", 0.1667, 0.6667, 0.4367], ["Ga", 0.3333, 1.0, 0.4367], ["Ga", 0.1667, 0.1667, 0.4367], ["Ga", 0.3333, 0.5, 0.4367], ["Ga", 0.5, 0.8333, 0.4367], ["Ga", 0.5, 0.3333, 0.4367], ["Ga", 0.6667, 0.6667, 0.4367], ["Ga", 0.8333, 1.0, 0.4367], ["Ga", 0.6667, 0.1667, 0.4367], ["Ga", 0.8333, 0.5, 0.4367], ["Ga", 0.0, 0.8333, 0.4367], ["Ga", 1.0, 0.3333, 0.4367], ["N", 0.0, 0.5, 0.4229], ["N", 0.1667, 0.8333, 0.4229], ["N", 0.0, 0.0, 0.4229], ["N", 0.1667, 0.3333, 0.4229], ["N", 0.3333, 0.6667, 0.4229], ["N", 0.3333, 0.1667, 0.4229], ["N", 0.5, 0.5, 0.4229], ["N", 0.6667, 0.8333, 0.4229], ["N", 0.5, 0.0, 0.4229], ["N", 0.6667, 0.3333, 0.4229], ["N", 0.8333, 0.6667, 0.4229], ["N", 0.8333, 0.1667, 0.4229], ["Ga", 0.0, 0.5, 0.3807], ["Ga", 0.1667, 0.8333, 0.3807], ["Ga", 0.0, 0.0, 0.3807], ["Ga", 0.1667, 0.3333, 0.3807], ["Ga", 0.3333, 0.6667, 0.3807], ["Ga", 0.3333, 0.1667, 0.3807], ["Ga", 0.5, 0.5, 0.3807], ["Ga", 0.6667, 0.8333, 0.3807], ["Ga", 0.5, 0.0, 0.3807], ["Ga", 0.6667, 0.3333, 0.3807], ["Ga", 0.8333, 0.6667, 0.3807], ["Ga", 0.8333, 0.1667, 0.3807], ["N", 0.1667, 0.6667, 0.3669], ["N", 0.3333, 1.0, 0.3669], ["N", 0.1667, 0.1667, 0.3669], ["N", 0.3333, 0.5, 0.3669], ["N", 0.5, 0.8333, 0.3669], ["N", 0.5, 0.3333, 0.3669], ["N", 0.6667, 0.6667, 0.3669], ["N", 0.8333, 1.0, 0.3669], ["N", 0.6667, 0.1667, 0.3669], ["N", 0.8333, 0.5, 0.3669], ["N", 0.0, 0.8333, 0.3669], ["N", 1.0, 0.3333, 0.3669], ["H", 0.3333, 1.0, 0.3449], ["H", 0.1667, 0.1667, 0.3449], ["H", 0.3333, 0.5, 0.3449], ["H", 0.5, 0.8333, 0.3449], ["H", 0.6667, 0.6667, 0.3449], ["H", 0.6667, 0.1667, 0.3449], ["H", 0.8333, 0.5, 0.3449], ["H", 0.0, 0.8333, 0.3449], ["H", 1.0, 0.3333, 0.3449], ["Ga", 0.0019, 0.5052, 0.0002], ["Ga", 0.1695, 0.8338, 0.0012], ["Ga", 0.0055, 0.0058, 0.9981], ["Ga", 0.1684, 0.336, 0.9994], ["Ga", 0.3397, 0.6757, 0.9983], ["Ga", 0.3323, 0.1638, 0.0027], ["Ga", 0.5001, 0.5004, 0.0027], ["Ga", 0.6677, 0.8293, 0.999], ["Ga", 0.5105, 0.9977, 0.0002], ["Ga", 0.6616, 0.329, 0.0005], ["Ga", 0.8299, 0.666, 0.0011], ["Ga", 0.8389, 0.1736, 0.9995], ["N", 0.171, 0.6697, 0.0143], ["N", 0.3401, 0.9985, 0.0132], ["N", 0.1686, 0.17, 0.0145], ["N", 0.3335, 0.504, 0.0129], ["N", 0.507, 0.8337, 0.0149], ["N", 0.4982, 0.3311, 0.0151], ["N", 0.6679, 0.6669, 0.0151], ["N", 0.8352, 0.0022, 0.0117], ["N", 0.6714, 0.1688, 0.0143], ["N", 0.8293, 0.4979, 0.0134], ["N", 0.0004, 0.8349, 0.0132], ["N", 0.0038, 0.3387, 0.0137], ["Ga", 0.1678, 0.667, 0.0559], ["Ga", 0.3348, 0.9993, 0.0559], ["Ga", 0.1662, 0.1673, 0.0561], ["Ga", 0.3324, 0.5008, 0.0554], ["Ga", 0.5009, 0.833, 0.0561], ["Ga", 0.5002, 0.3331, 0.0566], ["Ga", 0.6672, 0.6675, 0.0566], ["Ga", 0.8333, 0.0001, 0.0548], ["Ga", 0.6675, 0.1669, 0.056], ["Ga", 0.8326, 0.4995, 0.0557], ["Ga", 0.9999, 0.834, 0.0556], ["Ga", 0.0006, 0.3341, 0.0557], ["N", 0.0, 0.5, 0.0698], ["N", 0.1667, 0.8333, 0.0698], ["N", 0.0, 0.0, 0.0698], ["N", 0.1667, 0.3333, 0.0698], ["N", 0.3333, 0.6667, 0.0698], ["N", 0.3333, 0.1667, 0.0698], ["N", 0.5, 0.5, 0.0698], ["N", 0.6667, 0.8333, 0.0698], ["N", 0.5, 0.0, 0.0698], ["N", 0.6667, 0.3333, 0.0698], ["N", 0.8333, 0.6667, 0.0698], ["N", 0.8333, 0.1667, 0.0698], ["Ga", 0.0, 0.5, 0.1119], ["Ga", 0.1667, 0.8333, 0.1119], ["Ga", 0.0, 0.0, 0.1119], ["Ga", 0.1667, 0.3333, 0.1119], ["Ga", 0.3333, 0.6667, 0.1119], ["Ga", 0.3333, 0.1667, 0.1119], ["Ga", 0.5, 0.5, 0.1119], ["Ga", 0.6667, 0.8333, 0.1119], ["Ga", 0.5, 0.0, 0.1119], ["Ga", 0.6667, 0.3333, 0.1119], ["Ga", 0.8333, 0.6667, 0.1119], ["Ga", 0.8333, 0.1667, 0.1119], ["N", 0.1667, 0.6667, 0.1257], ["N", 0.3333, 1.0, 0.1257], ["N", 0.1667, 0.1667, 0.1257], ["N", 0.3333, 0.5, 0.1257], ["N", 0.5, 0.8333, 0.1257], ["N", 0.5, 0.3333, 0.1257], ["N", 0.6667, 0.6667, 0.1257], ["N", 0.8333, 1.0, 0.1257], ["N", 0.6667, 0.1667, 0.1257], ["N", 0.8333, 0.5, 0.1257], ["N", 0.0, 0.8333, 0.1257], ["N", 1.0, 0.3333, 0.1257], ["Ga", 0.1667, 0.6667, 0.1679], ["Ga", 0.3333, 1.0, 0.1679], ["Ga", 0.1667, 0.1667, 0.1679], ["Ga", 0.3333, 0.5, 0.1679], ["Ga", 0.5, 0.8333, 0.1679], ["Ga", 0.5, 0.3333, 0.1679], ["Ga", 0.6667, 0.6667, 0.1679], ["Ga", 0.8333, 1.0, 0.1679], ["Ga", 0.6667, 0.1667, 0.1679], ["Ga", 0.8333, 0.5, 0.1679], ["Ga", 0.0, 0.8333, 0.1679], ["Ga", 1.0, 0.3333, 0.1679], ["N", 0.0, 0.5, 0.1817], ["N", 0.1667, 0.8333, 0.1817], ["N", 0.0, 0.0, 0.1817], ["N", 0.1667, 0.3333, 0.1817], ["N", 0.3333, 0.6667, 0.1817], ["N", 0.3333, 0.1667, 0.1817], ["N", 0.5, 0.5, 0.1817], ["N", 0.6667, 0.8333, 0.1817], ["N", 0.5, 0.0, 0.1817], ["N", 0.6667, 0.3333, 0.1817], ["N", 0.8333, 0.6667, 0.1817], ["N", 0.8333, 0.1667, 0.1817], ["Ga", 0.0, 0.5, 0.2238], ["Ga", 0.1667, 0.8333, 0.2238], ["Ga", 0.0, 0.0, 0.2238], ["Ga", 0.1667, 0.3333, 0.2238], ["Ga", 0.3333, 0.6667, 0.2238], ["Ga", 0.3333, 0.1667, 0.2238], ["Ga", 0.5, 0.5, 0.2238], ["Ga", 0.6667, 0.8333, 0.2238], ["Ga", 0.5, 0.0, 0.2238], ["Ga", 0.6667, 0.3333, 0.2238], ["Ga", 0.8333, 0.6667, 0.2238], ["Ga", 0.8333, 0.1667, 0.2238], ["N", 0.1667, 0.6667, 0.2376], ["N", 0.3333, 1.0, 0.2376], ["N", 0.1667, 0.1667, 0.2376], ["N", 0.3333, 0.5, 0.2376], ["N", 0.5, 0.8333, 0.2376], ["N", 0.5, 0.3333, 0.2376], ["N", 0.6667, 0.6667, 0.2376], ["N", 0.8333, 1.0, 0.2376], ["N", 0.6667, 0.1667, 0.2376], ["N", 0.8333, 0.5, 0.2376], ["N", 0.0, 0.8333, 0.2376], ["N", 1.0, 0.3333, 0.2376], ["H", 0.3333, 1.0, 0.2596], ["H", 0.1667, 0.1667, 0.2596], ["H", 0.3333, 0.5, 0.2596], ["H", 0.5, 0.8333, 0.2596], ["H", 0.6667, 0.6667, 0.2596], ["H", 0.6667, 0.1667, 0.2596], ["H", 0.8333, 0.5, 0.2596], ["H", 0.0, 0.8333, 0.2596], ["H", 1.0, 0.3333, 0.2596], ["Al", 0.8443, 0.5052, 0.6539], ["La", 0.5158, 0.6816, 0.8691], ["O", 0.9965, 0.3952, 0.8332], ["O", 0.2831, 0.2319, 0.8035], ["Al", 0.4561, 0.3764, 0.8884], ["Al", 0.999, 0.2178, 0.7707], ["O", 0.1579, 0.1453, 0.8558], ["O", 0.8504, 0.2254, 0.9597], ["O", 0.6796, 0.8425, 0.6415], ["O", 0.4976, 0.5264, 0.6448], ["Al", 0.2566, 0.9978, 0.9403], ["O", 0.2655, 0.7381, 0.7554], ["O", 0.1511, 0.8412, 0.9604], ["O", 0.5885, 0.5872, 0.7045], ["O", 0.5205, 0.0237, 0.6461], ["O", 0.3716, 0.7299, 0.9609], ["La", 0.3165, 0.9691, 0.676], ["O", 0.707, 0.9851, 0.9162], ["O", 0.3477, 0.4522, 0.8787], ["La", 0.8745, 0.7726, 0.6956], ["O", 0.9123, 0.1182, 0.7411], ["O", 0.6958, 0.7084, 0.9082], ["O", 0.7967, 0.1442, 0.6446], ["O", 0.0264, 0.4793, 0.7325], ["Al", 0.6768, 0.1687, 0.9455], ["La", 0.4962, 0.7013, 0.6742], ["O", 0.3118, 0.6592, 0.6423], ["Al", 0.8628, 0.4005, 0.7129], ["Al", 0.4833, 0.3245, 0.9452], ["Al", 0.7193, 0.0969, 0.8877], ["Al", 0.9239, 0.4352, 0.7659], ["O", 0.3436, 0.2943, 0.9209], ["O", 0.0026, 0.6801, 0.9124], ["Al", 0.1451, 0.0059, 0.8762], ["O", 0.033, 0.426, 0.9105], ["Al", 0.9911, 0.6858, 0.949], ["O", 0.5729, 0.8245, 0.8252], ["Al", 0.7733, 0.0686, 0.7192], ["O", 0.6139, 0.2789, 0.9612], ["O", 0.1566, 0.0285, 0.9143], ["O", 0.1596, 0.8012, 0.643], ["O", 0.6075, 0.9936, 0.7367], ["O", 0.8035, 0.6913, 0.8199], ["La", 0.2282, 0.6643, 0.9172], ["Al", 0.6657, 0.1785, 0.6643], ["O", 0.3934, 1.0, 0.9222], ["O", 0.6035, 0.4435, 0.9182], ["O", 0.4074, 0.0691, 0.7779], ["O", 0.0858, 0.9889, 0.6889], ["Al", 0.698, 0.5228, 0.8347], ["O", 0.2653, 0.9465, 0.8687], ["O", 0.8239, 0.486, 0.8485], ["O", 0.9771, 0.0244, 0.6436], ["O", 0.4322, 0.3761, 0.7464], ["O", 0.0024, 0.5134, 0.6431], ["Al", 0.1621, 0.6529, 0.6568], ["Al", 0.4693, 0.5448, 0.7349], ["O", 0.889, 0.2836, 0.7828], ["Al", 0.8134, 0.0, 0.6559], ["O", 0.5503, 0.0154, 0.8703], ["O", 0.9729, 0.8737, 0.869], ["O", 0.5227, 0.4851, 0.9641], ["Al", 0.9688, 0.8043, 0.8348], ["Al", 0.0053, 0.3019, 0.9372], ["La", 0.4638, 0.1952, 0.8204], ["O", 0.9486, 0.5651, 0.7895], ["O", 0.827, 0.6693, 0.9594], ["Al", 0.5559, 0.9676, 0.8336], ["O", 0.7694, 0.9516, 0.692], ["Al", 0.1498, 0.1502, 0.6619], ["O", 0.17, 0.3553, 0.7667], ["Al", 0.2758, 0.282, 0.7675], ["Al", 0.1163, 0.1148, 0.8186], ["O", 0.6999, 0.3387, 0.6438], ["Al", 0.1696, 0.1867, 0.9368], ["La", 0.8146, 0.4697, 0.8975], ["O", 0.0751, 0.9417, 0.8111], ["O", 0.033, 0.1869, 0.9144], ["La", 0.1104, 0.3353, 0.8697], ["O", 0.2582, 0.2412, 0.6942], ["O", 0.5776, 0.0032, 0.9626], ["O", 0.0095, 0.5485, 0.9622], ["O", 0.8457, 0.5165, 0.6907], ["O", 0.1657, 0.3015, 0.6452], ["O", 0.0323, 0.0345, 0.9596], ["O", 0.536, 0.1873, 0.688], ["Al", 0.9713, 0.5356, 0.8261], ["O", 0.0735, 0.7169, 0.8356], ["O", 0.7072, 0.2235, 0.9094], ["La", 0.4931, 0.8198, 0.7747], ["O", 0.6701, 0.126, 0.8168], ["O", 0.2048, 0.6969, 0.6929], ["O", 0.2682, 0.6756, 0.8668], ["O", 0.1615, 0.1096, 0.7539], ["O", 0.2949, 0.138, 0.6447], ["O", 0.7701, 0.3958, 0.7449], ["La", 0.1744, 0.8912, 0.7679], ["Al", 0.2087, 0.6174, 0.7265], ["O", 0.9307, 0.7593, 0.74], ["O", 0.3524, 0.5906, 0.7193], ["La", 0.5446, 0.1683, 0.7407], ["O", 0.2981, 0.0206, 0.7229], ["O", 0.9817, 0.148, 0.8079], ["O", 0.6532, 0.784, 0.9595], ["O", 0.7831, 0.2236, 0.699], ["O", 0.4609, 0.7542, 0.9102], ["O", 0.5876, 0.4986, 0.8625], ["La", 0.8802, 0.9189, 0.9169], ["Al", 0.8611, 0.2139, 0.8218], ["O", 0.8287, 0.6479, 0.644], ["Al", 0.653, 0.6189, 0.9409], ["Al", 0.4299, 0.058, 0.8869], ["Al", 0.2498, 0.8007, 0.8477], ["O", 0.8457, 0.1538, 0.8608], ["O", 0.15, 0.3232, 0.9595], ["La", 0.7453, 0.6012, 0.7703], ["La", 0.4839, 0.3661, 0.6778], ["Al", 0.189, 0.0973, 0.7178], ["O", 0.5668, 0.6651, 0.7621], ["Al", 0.5487, 0.8483, 0.9409], ["O", 0.621, 0.4162, 0.8045], ["O", 0.3791, 0.9008, 0.822], ["O", 0.4587, 0.221, 0.8752], ["O", 0.3258, 0.1558, 0.9623]]}, "definitions": "The barrier for holes is the channel's valence edge less the insulator's, and that for electrons is the insulator's conduction edge less the channel's. By our own rule, the glass's valence edge passes over one filled level for every 20 anions, which in oxides usually puts it 0.2 to 0.7 eV under the highest, and with nitrogen can put it further. Its conduction edge passes over up to as many empty levels that are spread over fewer than ten atoms.", "run_times": ["r²SCAN and HSE06 on the channel's crystal (4 atoms): 11 s on 16 vCPUs (Intel Xeon).", "melt, quench and vibrations of the glass with PET-MAD, 6 runs (110 atoms): 1,191 to 2,491 s each on 4 vCPUs (AMD EPYC, Intel Xeon).", "r²SCAN relaxation of the glass in the DFT code, 6 runs (110 atoms): 117 to 290 s each on 16 vCPUs (AMD EPYC).", "levels of the glass in the DFT code, once with HSE06 and twice with dielectric-dependent PBE0, 6 runs (110 atoms): 220 to 383 s each on 16 vCPUs (AMD EPYC, Intel Xeon).", "melt and quench of the insulator on the channel with PET-MAD, 10 runs (292 atoms): 901 to 1,461 s each on 16 vCPUs (AMD EPYC, Intel Xeon).", "r²SCAN relaxation of the stack in the DFT code, 10 runs (382 atoms): 425 to 1,135 s each on 16 vCPUs (AMD EPYC, Intel Xeon)."]}